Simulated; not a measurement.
{"formula": "Mg4Pt2InSi", "space_group": "P-6m2", "property": "Bader charges", "method": {"name": "r²SCAN, with Bader's analysis of the density", "program": "our DFT code", "known_error": "In our tests on over 100 crystals, our DFT code's and VASP's mean charges of an element differed by 0.01 e in the median, and by about 0.3 e at most, in perchlorates, where our DFT code's match a calculation with all the electrons."}, "notes": ["Sites are numbered by element in the order of the structure's list, and are given only where an element's atoms differ by 0.05 e or more.", "A Bader charge is not an oxidation state: in a salt it's usually smaller, and in an alloy it also counts how the atoms share the space.", "Our own script averages the atoms' charges, and gives any maximum of the density on a bond between two like atoms of a non-metal or metalloid to those atoms.", "Electrons between the atoms, as in an electride, count as an atom's unless the density has a maximum there.", "The values leave out spin–orbit coupling."], "structure": {"cell": {"a": 4.455, "c": 8.518}, "sites": [["Mg", "2g", 0, 0, 0.3321], ["Mg", "2h", "1/3", "2/3", 0.1704], ["Pt", "1a", 0, 0, 0], ["Pt", "1d", "1/3", "2/3", 0.5], ["In", "1e", "2/3", "1/3", 0], ["Si", "1f", "2/3", "1/3", 0.5]], "relaxed_in": "r²SCAN", "starting_structure": "a calculated one from the Open Quantum Materials Database"}, "values": {"mean_charges_e": {"Mg": 1.55, "Pt": -2.99, "In": 0.01, "Si": -0.25}, "charges_of_unlike_sites_e": {"Pt1": -3.15, "Pt2": -2.82}, "mean_basin_volumes_Å3": {"Mg": 6.5, "Pt": 37.6, "In": 22.8, "Si": 22.5}}, "ground_state": {"method": "r²SCAN", "program": "our DFT code", "energy_above_hull_meV_per_atom": 49, "magnetic_order": "none"}, "run_times": {"this_property": ["Our DFT code, r²SCAN single point with Bader charges (8 atoms, 726 k-points): 17 s on 4 vCPUs (AMD EPYC)."]}}